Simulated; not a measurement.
{"formula": "HgRhF6", "space_group": "R-3", "property": "electronic permittivity and Born charges", "method": {"name": "HSE06 perturbation theory, with the ions held, on the structure from r²SCAN, in its magnetic order and averaged over that order's domains", "program": "dft", "known_error": "In our tests of HSE06 on 15 magnetic insulators, beside four in which it gave no value or didn't finish, the electronic permittivity was typically 6% from the measured one, and no crystal's mean error was much over 10%, except in two compounds of Eu, whose values were 20 and 51% too high, but no tested crystal had a moment on a 4d or 5d metal."}, "notes": ["The indices and the reflectance, at normal incidence, hold well below the gap and above the vibrations, and the polarisability is by Clausius and Mossotti's relation. A single permittivity is a mean over directions, and the single index and the reflectance follow from the mean electronic permittivity. The principal indices are listed lowest first, and the birefringence is their spread.", "Tensors have x along a and y in the plane of a and b, and a Born tensor is that of the atom at its site's listed position, with a row for each direction of the field.", "The structure's stability wasn't tested in HSE06.", "The values leave out spin–orbit coupling.", "The remaining notes are on the crystal's structure and ground state.", "The magnetic orders were compared without spin–orbit coupling, which is strong on Rh, and can change which is lowest.", "r²SCAN can choose the wrong magnetic order, or give one to a crystal that really has none."], "caution": "Some of these results are doubtful; see the notes after them.", "structure": {"cell": {"a": 5.146, "c": 14.646}, "sites": [["Hg", "3a", 0, 0, 0], ["Rh", "3b", 0, 0, 0.5], ["F", "18f", 0.0202, 0.3784, 0.0899]], "relaxed_in": "r²SCAN", "starting_structure": "a calculated one from the Materials Project"}, "values": {"electronic_permittivity": 3.04, "refractive_index": 1.74, "principal_refractive_indices": [1.725, 1.725, 1.78], "birefringence": 0.055, "reflectance_below_the_gap": 0.073, "electronic_polarisability_Å3_per_formula_unit": 10.8, "electronic_permittivity_tensor": [[2.98, 0, 0], [0, 2.98, 0], [0, 0, 3.17]], "born_charges_e": [{"site": "Hg", "mean": 2.95, "tensor": [[2.83, 0.42, 0], [-0.42, 2.83, 0], [0, 0, 3.19]]}, {"site": "Rh", "mean": 3.82, "tensor": [[3.7, -0.68, 0], [0.68, 3.7, 0], [0, 0, 4.06]]}, {"site": "F", "mean": -1.13, "tensor": [[-0.65, -0.26, -0.21], [-0.34, -1.52, -0.88], [-0.28, -0.85, -1.21]]}]}, "ground_state": {"method": "r²SCAN", "program": "dft", "energy_above_hull_meV_per_atom": 0, "magnetic_order": "antiferromagnetic", "kind_of_order_is_decided_in_this_method": false}, "notes_on_the_results": {"notes": ["Where the gap without exact exchange is narrow or closed, as it is here, HSE06's electronic permittivity can be far off.", "The remaining notes are on the crystal's structure and ground state.", "The magnetic order is undecided, since the lowest states are too close to rank with confidence.", "The gap depends on the order: in r²SCAN and on the same k-points, another state, with a net moment of 1.0 μB per formula unit, has a gap that is 0.10 eV narrower.", "Without a U, the gap in r²SCAN of a compound with moments on an open d shell can be several times too narrow."]}, "run_times": {"this_property": ["HSE06 single point (16 atoms, 48 k-points, spin-polarised): 2.0 min on 16 vCPUs (Intel Xeon).", "HSE06 DFPT permittivity and Born charges with their ground state (16 atoms, 48 k-points, further k-points of its own for the field's response, spin-polarised): 9.8 min on 32 vCPUs (Intel Xeon).", "Together these used 5.8 vCPU-hours."]}}